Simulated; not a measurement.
{"formula": "AcRuO4Cl", "space_group": "C2/m", "property": "Bader charges", "method": {"name": "r²SCAN, with Bader's analysis of the density", "program": "our DFT code", "known_error": "In our tests on over 100 crystals, our DFT code's and VASP's mean charges of an element differed by 0.01 e in the median, and by about 0.3 e at most, in perchlorates, where our DFT code's match a calculation with all the electrons."}, "notes": ["Sites are numbered by element in the order of the structure's list, and are given only where an element's atoms differ by 0.05 e or more.", "A Bader charge is not an oxidation state: in a salt it's usually smaller, and in an alloy it also counts how the atoms share the space.", "Our own script averages the atoms' charges, and gives any maximum of the density on a bond between two like atoms of a non-metal or metalloid to those atoms.", "The values leave out spin–orbit coupling.", "The remaining notes are on the crystal's structure and ground state.", "The magnetic orders were compared without spin–orbit coupling, which is strong on Ru, and can change which is lowest.", "r²SCAN can choose the wrong magnetic order, or give one to a crystal that really has none."], "caution": "The crystal's structure or ground state is in some doubt; see the notes after the results.", "values": {"mean_charges_e": {"Ac": 2.39, "Ru": 2.17, "Cl": -0.76, "O": -0.95}, "charges_of_unlike_sites_e": {"O1": -0.89, "O2": -0.88, "O3": -1.02}, "mean_basin_volumes_Å3": {"Ac": 21.9, "Ru": 13.2, "Cl": 34.4, "O": 17.4}}, "structure": {"cell": {"a": 10.782, "b": 7.66, "c": 7.194, "beta": 103.85}, "sites": [["Ac", "4i", 0.2227, 0, 0.125], ["Ru", "4i", 0.3659, 0, 0.7302], ["Cl", "4i", 0.022, 0, 0.7629], ["O", "4i", 0.2835, 0, 0.4913], ["O", "4i", 0.4696, 0, 0.2383], ["O", "8j", 0.1857, 0.3276, 0.1349]], "relaxed_in": "r²SCAN", "starting_structure": "a calculated one from the Alexandria database"}, "ground_state": {"method": "r²SCAN", "program": "our DFT code", "energy_above_hull_meV_per_atom": 49, "magnetic_order": "antiferromagnetic"}, "notes_on_the_results": {"notes": ["The basins leave out 4% of the cell, where the density is under 0.001 electrons per bohr³.", "The remaining notes are on the crystal's structure and ground state.", "Without a U, the gap in r²SCAN of a compound with moments on an open d shell can be several times too narrow."]}, "run_times": {"this_property": ["Our DFT code, r²SCAN single point with Bader charges (28 atoms, 72 k-points, spin-polarised): 20 s on 16 vCPUs (AMD EPYC)."]}}